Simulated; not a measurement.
{"formula": "Sc3Ni8Rh", "space_group": "R3m", "property": "magnetic ground state among collinear orders", "method": {"name": "r²SCAN", "program": "dft", "known_error": "On metals of V to Ni other than oxides and halides in our tests, it told rightly whether a magnet has a net moment or is an antiferromagnet in 82 of 96, made strong magnets' net moments 14% too large on average, and gave moments to 13 of 22 that have no magnetic order. Its competing phases and elements may have used any of our builds. Put on one zero, their energies agreed within 0.13 meV per atom in nine of ten, but about one magnetic run in fifty ended in another state."}, "notes": ["The moments are spins alone, and a site's is that within a sphere whose radius is about 0.4 of its atom's shortest bond.", "A label such as Sc1 counts that element's sites, in the structure's order.", "Moments that are too large can reverse the polarisation's sign, as they do in iron.", "In our tests r²SCAN made most magnetic metals' net moments too large, a few by over half. A weak moment can be several times too large, and even a large one may not be real."], "caution": "Some of these results are doubtful; see the notes after them.", "values": {"magnetic_order": "ferromagnetic", "kind_of_order_is_decided_in_this_method": true, "net_moment_μB_per_formula_unit": 2.51, "magnetisation_T": 0.19, "site_moments_μB": {"Sc1": -0.09, "Sc2": -0.11, "Sc3": -0.09, "Ni1": 0.48, "Ni2": 0.33, "Ni3": 0.32, "Ni4": 0.38, "Rh": 0.45}, "spin_polarisation_at_fermi_level_percent": -46, "list_of_orders": [{"order": "parallel spins", "energy_meV_per_magnetic_atom": 0}, {"order": "no moments", "energy_meV_per_magnetic_atom": 11.4}]}, "structure": {"cell": {"a": 4.786, "c": 23.528}, "sites": [["Sc", "3a", 0, 0, 0], ["Sc", "3a", 0, 0, 0.1312], ["Sc", "3a", 0, 0, 0.5183], ["Ni", "3a", 0, 0, 0.3198], ["Ni", "3a", 0, 0, 0.8198], ["Ni", "9b", 0.1667, 0.8333, 0.403], ["Ni", "9b", 0.1687, 0.8313, 0.9031], ["Rh", "3a", 0, 0, 0.637]], "relaxed_in": "r²SCAN", "starting_structure": "a calculated one from the Alexandria database"}, "ground_state": {"method": "r²SCAN", "program": "dft", "energy_above_hull_meV_per_atom": 34}, "notes_on_the_results": {"notes": ["By their coarse meshes of k-points, the list's energies can be several meV off.", "The polarisation is averaged over about 0.1 eV, and is negative since it favours the minority spin.", "DFT often gives a metal weak moments that the real one lacks, so this one's may not be real.", "This is the lowest state found from 12 collinear starts. The list's distances and energies, per Ni or Rh atom, are from rougher runs with fewer k-points, on the structure relaxed from parallel spins. With the two compared states relaxed and with the full k-points, the best other state lies 11.2 meV per Ni or Rh atom higher.", "The ground state leaves out spin–orbit coupling, which is strong on Rh, and can change or remove the moments, and with them the order and any gap."]}}